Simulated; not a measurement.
{"series": "Films of Cu2As (space group P4/nmm) with diffuse faces", "what_changes": "the face and the current's direction", "about": "These values are gathered from the members' own records, and the series may have further members that aren't given here. A pair of members is compared in the methods that have both. The methods disagree on it if two put it in opposite orders, each by more than any stated margin, and it's otherwise too close to tell if one is within that margin. Signs are counted likewise. A percentage is null where the mean size is within the margin. Agreement between methods doesn't show that they're right.", "quantities": [{"quantity": "the resistivity at 10 nm and 295 K, in µΩ cm", "methods_and_checks": ["Plane-wave PAW DFT, on perfect crystals, each at its functional's own 0 K lattice. Each film or square line is a flawless single crystal at 295 K, with the bulk's bands, and with walls that are assumed to scatter every electron diffusely. Grain boundaries, liners, surface states and confinement are left out, so the narrowest widths only show that model's limit. It's solved in the relaxation-time approximation, in which each state takes the transport time of the nearest patch of the Fermi surface in the bulk's full Boltzmann solution for scattering by phonons. A mean is over 192 evenly spread orientations, as for long grains in series. This model passed its lab check on elemental metals' films. With diffuse faces the main method differed from 16 measured rises in resistivity of thin single-crystal films, of 6 elemental metals and nearly all from one laboratory, by 39% on average (12 too low), where our limit for passing is 50%, and gave about half of the one magnet's. It differed from 12 less certain values by a factor of 1.5 on average. An earlier study of this model missed a stricter limit on more films. Lines are unchecked. No compound has a firm check. The indices count a conventional cell whose a, b and c are 3.78, 3.78 and 5.87 Å."], "members": [{"member": "(001), with the current along [100]", "r²SCAN": 15.6, "PBEsol": 15.1, "RPBE": 19.4}, {"member": "(001), with the current at right angles to [100]", "r²SCAN": 15.6, "PBEsol": 15.1, "RPBE": 19.4}, {"member": "(100), with the current along [010]", "r²SCAN": 16.8, "PBEsol": 16.3, "RPBE": 20.5}, {"member": "(100), with the current at right angles to [010]", "r²SCAN": 25.1, "PBEsol": 22.6, "RPBE": 27.8}, {"member": "(110), with the current along [1-10]", "r²SCAN": 16.4, "PBEsol": 15.9, "RPBE": 20.3}, {"member": "(110), with the current at right angles to [1-10]", "r²SCAN": 24.7, "PBEsol": 22.2, "RPBE": 27.3}, {"member": "(101), with the current along [010]", "r²SCAN": 16.4, "PBEsol": 15.9, "RPBE": 20.1}, {"member": "(101), with the current at right angles to [010]", "r²SCAN": 21.2, "PBEsol": 19.4, "RPBE": 24.4}, {"member": "(111), with the current along [1-10]", "r²SCAN": 16.6, "PBEsol": 16.1, "RPBE": 20.4}, {"member": "(111), with the current at right angles to [1-10]", "r²SCAN": 22.7, "PBEsol": 20.6, "RPBE": 25.7}], "agreement": {"margin": 0.2, "all methods": {"on_each_member's_sign": {"agree": 10, "disagree": 0}, "on_each_pair's_order": {"agree": 39, "disagree": 0, "too_close_to_tell": 6}}, "PBEsol against r²SCAN": {"on_each_member's_sign": {"agree": 10, "disagree": 0}, "on_each_pair's_order": {"agree": 40, "disagree": 0, "too_close_to_tell": 5}, "mean_difference": -1.19, "mean_absolute_difference_as_percent_of_the_mean_size": 6.2, "mean_absolute_difference_in_changes_between_members_as_percent_of_their_mean_size": 22.5}, "RPBE against r²SCAN": {"on_each_member's_sign": {"agree": 10, "disagree": 0}, "on_each_pair's_order": {"agree": 39, "disagree": 0, "too_close_to_tell": 6}, "mean_difference": 3.42, "mean_absolute_difference_as_percent_of_the_mean_size": 17.9, "mean_absolute_difference_in_changes_between_members_as_percent_of_their_mean_size": 12.9}}}]}